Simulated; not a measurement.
{"formula": "CaSeO4", "space_group": "Cmce", "property": "surface energy and band edges", "of": {"face": "(1 1 0)", "termination": "O, with O at 0.63 Å and CaSe at 1.18 Å beneath it as cut"}, "method": {"name": "r²SCAN on a slab, with HSE06 for the band edges that are marked so", "program": "dft", "known_error": "In our tests on ten faces, ionisation energies were on average 0.4 eV off in HSE06 and 0.8 in r²SCAN, and up to 1.1 and 1.7 too low (MgO), and seven faces' affinities 0.3 and 0.4 eV off on average, and up to 0.9 and 1.2; the surface energy is untested."}, "notes": ["The band edges are the crystal's own, and leave out the face's states in the gap.", "The cut isn't flat, but goes round some atoms.", "The cut breaks 11.7 Ca–O (2.37 to 2.43 Å) bonds per nm², for the two new faces together.", "The slab is bare and stoichiometric. A learned potential (PET-OMat) chose its cut and starting positions, from which r²SCAN relaxed it, with its middle held. A reconstruction may have been missed.", "The remaining notes are on the crystal's structure and ground state.", "The gap in r²SCAN is typically 20 to 30% too narrow, by our tests."], "values": {"surface_energy_J_per_m2": 0.49, "ionisation_energy_eV": 8.3, "electron_affinity_eV": 3.75, "ionisation_energy_hse06_eV": 9.21, "electron_affinity_hse06_eV": 3.33, "gap_at_face_eV": 4.28, "filled_surface_states_above_valence_top_eV": 0.28, "tensile_surface_stress_averaged_over_directions_N_per_m": 0.8, "outer_atoms_move_out_from_slab_middle_A": {"O": 0.04}}, "structure": {"cell": {"a": 7.204, "b": 14.414, "c": 6.376}, "sites": [["Ca", "8f", 0, 0.1247, 0.1204], ["Se", "8f", 0, 0.1233, 0.6165], ["O", "8f", 0, 0.0389, 0.7899], ["O", "8f", 0, 0.2184, 0.759], ["O", "16g", 0.1786, 0.1192, 0.4563]], "relaxed_in": "r²SCAN", "starting_structure": "a calculated one from the Materials Project", "slab": {"atoms": 72, "thickness_A": 19.3, "surface_cell": {"a": 6.38, "b": 8.06, "gamma": 90.0}}}, "ground_state": {"method": "r²SCAN", "program": "dft", "energy_above_hull_meV_per_atom": 0, "magnetic_order": "none"}, "notes_on_the_results": {"notes": ["Another cut of this face gives 0.52 J/m²."]}, "run_times": {"this_property": ["The learned potential PET-OMat, first guess at the structure, which DFT may not use (24 atoms): 10 s on 4 vCPUs (AMD EPYC).", "The learned potential PET-OMat, screening and relaxations of candidate slabs, 3 runs (at most 128 atoms): from 2.2 min (1 face) to 14 min (14 faces) on 16 vCPUs, summing to 20 min.", "r²SCAN relaxation in a fixed cell, 8 runs (cell with vacuum): from 7 s (48 atoms, 9 k-points, 5 steps) to 57 s (72 atoms, 6 k-points, 6 steps) on 16 vCPUs, summing to 3.4 min.", "r²SCAN single point, 9 runs (cell with vacuum): from 8 s (48 atoms, 12 k-points) to 68 s (120 atoms, 8 k-points) on 16 vCPUs, summing to 4.1 min.", "r²SCAN single point, 6 runs: from 12 s (24 atoms, 48 k-points) to 52 s (72 atoms, 2 k-points, cell with vacuum) on 4 vCPUs, summing to 3.0 min.", "r²SCAN single point with band energies, 4 runs (cell with vacuum): from 51 s (72 atoms, 12 k-points, bands at 16 k-points) to 2.2 min (120 atoms, 8 k-points, bands at 14 k-points) on 16 vCPUs, summing to 5.0 min.", "r²SCAN single point with band energies, 2 runs (24 atoms, bands at 1 k-point): 15 s (3×3×3 k-mesh) and 18 s (32 k-points) on 4 vCPUs (Intel Xeon).", "HSE06 single point with band energies (24 atoms, 3×3×3 k-mesh, bands at 4 k-points): 30 s on 16 vCPUs (Intel Xeon).", "HSE06 single point, 4 runs (cell with vacuum): from 31 s to 46 s (both of those: 48 atoms, 4 k-points) on 16 vCPUs (AMD EPYC), summing to 2.5 min.", "Together these used 9.7 vCPU-hours.", "These runs were for 4 cuts of its faces together."]}}